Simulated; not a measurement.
{"material": "amorphous SiO₂/largely crystalline HfO₂ with an oxide layer of 75% Al and 25% Ce", "family": "dipole layers between amorphous silica and largely crystalline hafnia", "design": {"dopant": "Al", "codopant": "Ce", "share": 25}, "added_cations_1e14_per_cm2": {"Al": 5.44, "Ce": 1.81}, "method": "Learned potentials made this structure. NEP89 quenched the two films, and PET-MAD relaxed them, and then, with every mass set to 25 u, melted the middle of the stack at 5000 K, held it at 3200 K for 4.5 ps, cooled it to 1400 K in 9 ps and then to 100 K, and relaxed it. r²SCAN at 500 eV (PAW, Γ point, dipole correction) then relaxed it for up to 12 steps, towards 0.12 eV/Å. Atoms tagged 0 stayed where the potentials put them, and those tagged 2 moved as one body. The undoped stacks' and crystalline oxides' values were calculated beforehand in the DFT code, with the same PAW files. A threshold shift is the vacuum step of a blank, which is the same stack with a layer of HfO₂, less this stack's.", "check_against_measurements": "This method missed its check: for six elements, differences between mean shifts were 0.32 V off, where 0.25 was allowed and predicting no change gives 0.44. That supports a large change's direction, and not its size. The other quantities are unchecked. Measured with Al alone, in other stacks: +40 mV for each 10¹⁴/cm² (Suarez-Segovia et al., IEEE Electron Device Letters), and +0.12 V for 0.56 nm of its oxide (Zheng et al., IEEE Transactions on Electron Devices, 2022). No measured shift was compared for Ce.", "limits": "There is no silicon channel, gate metal or fixed charge, and the layer was put at the interface by hand. The potentials have no explicit long-range electrostatics. PET-MAD's energies favour large dipoles more than r²SCAN's do, so it probably exaggerates differences between layers. The slab's free faces can set its gap. The melt's height is fixed by an assumed volume for each oxide, which the added thickness mostly repeats.", "note": "This is one small glass. Its step scatters from glass to glass by 0.6 to 1.2 V, depending on the layer, so only the mean of many is a prediction. A state's shares are as the DFT code divides it among the atoms, and another division would give other shares.", "zero_of_the_shifts": "The blank only adds HfO₂ to HfO₂, which should shift nothing, yet its vacuum step lies 0.26 ± 0.05 V from that of the stack with no layer, for an unknown cause. So the zero of these shifts is unsure by about that much, and those from the blank were mostly more negative than the measured ones. This layer's mean shift is negative from the blank and positive from the stack with no layer, so the calculation doesn't show which way it moves a threshold.", "threshold_shift_of_all_cells_V": {"mean": -0.021, "standard_error": 0.073, "cells": 122, "mean_from_the_stack_with_no_layer": 0.248}, "r2SCAN": {"vacuum_step_hafnia_less_silica_eV": -2.687, "slab_gap_eV": 0.907, "highest_filled_state_shares": {"Si": 0.03, "O": 0.95, "Hf": 0.0, "Ce": 0.0, "Al": 0.02}, "lowest_empty_state_shares": {"Si": 0.0, "O": 0.05, "Hf": 0.0, "Ce": 0.95, "Al": 0.0}, "threshold_shift_V": 0.903, "largest_force_left_eV_per_angstrom": 0.11, "dopants": {"Al": {"effective_coordination_number": 4.48, "oxygen_bond_angstrom": 1.826, "share_of_its_oxygens_on_Si": 0.32, "share_of_its_oxygens_on_Hf": 0.76}, "Ce": {"effective_coordination_number": 5.02, "oxygen_bond_angstrom": 2.314, "share_of_its_oxygens_on_Si": 0.15, "share_of_its_oxygens_on_Hf": 0.92}}, "Si_O_Si_bridges": 40, "oxygens_on_one_Si": 16, "O_O_bonds": 0}, "structure_from_the_learned_potentials": {"cell_angstrom": [10.5, 10.5, 29.0], "elements": "Si Si Si O O Si O Si O O O O O Si O Si O Si O O O Si O O Si O O O O O Si Si Si O Si Si O Si O O O O Si O Si O O O O O Si Si O O O Si Si O O O Si O O Si O O O O O O O O O O Hf O Hf Hf Hf O O Hf O O O O O O Hf Hf O Hf Hf O O Hf Hf O O Hf Hf Hf O O O Hf O Hf O Hf Hf O O O O O Hf O O Hf O O O O O O O O O O Hf O O O O O Hf O O Hf O O O Hf Ce Al O O O O O O Al O Al O Al O O Al O O Al Ce O", "tags": "011111111000010101011101111100100011001111100111110000000001000010010111211122221121122112212122121221212111221211121122111121211211222121222221111111111111111111111", "positions_angstrom": [[6.223, 4.49, 6.639], [6.32, 4.421, 9.682], [8.382, 2.62, 10.862], [4.594, 3.362, 12.319], [7.948, 8.175, 16.71], [1.317, 5.673, 10.927], [0.727, 5.125, 9.527], [10.402, 6.04, 13.824], [8.02, 7.666, 10.945], [4.187, 0.811, 5.988], [7.568, 8.087, 6.09], [6.368, 3.982, 8.166], [7.666, 4.291, 5.891], [5.376, 6.994, 12.259], [9.73, 7.758, 7.571], [4.502, 1.744, 12.02], [4.166, 2.169, 8.182], [8.6, 3.382, 13.907], [9.373, 4.705, 7.825], [8.765, 2.752, 12.42], [2.974, 1.426, 12.432], [2.306, 10.466, 12.6], [4.89, 8.663, 6.443], [0.905, 0.105, 13.371], [6.632, 7.179, 16.725], [7.249, 5.706, 9.712], [5.406, 7.298, 10.703], [6.554, 9.848, 10.876], [3.679, 10.112, 8.282], [10.27, 10.38, 7.298], [7.334, 10.444, 9.601], [9.988, 9.17, 8.312], [6.169, 7.696, 6.899], [6.127, 0.39, 8.464], [6.857, 7.245, 9.957], [3.963, 4.61, 11.489], [9.416, 6.224, 5.541], [9.2, 7.764, 6.036], [9.596, 3.285, 10.061], [2.396, 4.504, 11.268], [5.635, 1.016, 12.927], [4.847, 3.284, 15.291], [1.326, 8.624, 10.487], [8.571, 9.499, 8.989], [10.389, 3.931, 8.838], [5.31, 8.431, 13.028], [8.21, 1.175, 10.204], [6.934, 3.321, 10.67], [1.967, 7.119, 10.566], [8.209, 9.525, 13.026], [9.216, 4.729, 6.195], [3.746, 9.859, 6.662], [6.428, 7.874, 8.522], [5.076, 3.48, 6.033], [2.205, 9.547, 6.121], [0.645, 10.102, 5.965], [0.906, 2.618, 6.296], [0.977, 9.071, 8.932], [0.717, 1.18, 5.493], [4.779, 4.705, 10.115], [3.995, 2.358, 6.562], [5.842, 6.102, 6.6], [2.51, 2.918, 6.17], [4.596, 0.791, 8.944], [4.566, 1.237, 10.488], [0.59, 2.769, 7.916], [10.373, 3.712, 5.619], [2.38, 9.656, 11.2], [10.183, 8.895, 5.27], [6.499, 6.026, 12.866], [7.031, 3.72, 14.207], [4.119, 5.899, 12.518], [9.737, 4.532, 21.908], [9.904, 0.815, 18.233], [8.531, 9.242, 15.028], [0.394, 5.835, 12.258], [0.988, 0.397, 22.201], [6.237, 8.305, 23.298], [2.733, 3.059, 23.3], [6.237, 9.779, 21.908], [6.672, 6.236, 15.456], [2.455, 2.006, 19.556], [6.236, 1.807, 21.715], [4.474, 5.86, 20.069], [8.291, 0.308, 16.41], [4.485, 1.762, 23.673], [0.986, 1.767, 23.673], [0.601, 3.0, 19.532], [8.006, 4.312, 18.327], [9.736, 3.061, 23.3], [2.738, 9.782, 21.914], [9.582, 7.056, 19.579], [6.233, 3.057, 23.3], [9.598, 5.734, 18.097], [0.986, 7.015, 23.674], [9.74, 8.31, 23.302], [5.51, 5.085, 14.364], [2.737, 1.809, 21.714], [4.68, 8.365, 19.426], [4.486, 0.395, 22.2], [4.484, 5.644, 22.193], [8.33, 9.848, 18.266], [6.24, 7.055, 21.711], [4.419, 0.997, 19.792], [7.982, 1.762, 23.671], [6.46, 1.696, 19.482], [6.305, 0.068, 18.308], [4.554, 8.872, 15.036], [7.987, 7.012, 23.667], [0.986, 5.648, 22.197], [6.143, 7.05, 19.684], [0.982, 4.209, 23.726], [8.132, 0.531, 20.047], [1.016, 6.142, 19.96], [10.15, 8.814, 18.732], [4.485, 4.203, 23.721], [2.846, 7.021, 19.439], [2.321, 8.862, 18.952], [9.742, 1.811, 21.716], [2.737, 8.308, 23.3], [2.377, 0.61, 18.101], [2.644, 8.702, 16.085], [6.65, 6.077, 17.948], [7.791, 8.24, 19.459], [7.985, 4.205, 23.722], [7.952, 5.729, 20.097], [9.739, 9.782, 21.913], [9.413, 3.33, 17.278], [1.086, 6.225, 14.944], [6.236, 4.529, 21.908], [4.185, 9.957, 18.169], [6.491, 2.929, 17.896], [4.488, 7.01, 23.666], [2.735, 7.059, 21.713], [9.747, 7.061, 21.714], [8.239, 2.964, 19.76], [7.985, 5.644, 22.195], [0.905, 0.583, 20.181], [2.733, 4.531, 21.911], [7.986, 0.394, 22.2], [4.488, 9.452, 23.725], [7.985, 9.454, 23.726], [0.989, 9.457, 23.73], [1.503, 10.362, 15.272], [0.976, 4.436, 17.857], [9.077, 8.23, 12.154], [0.822, 1.538, 16.013], [4.047, 6.724, 15.02], [9.428, 7.383, 13.745], [4.431, 0.169, 16.26], [6.428, 9.856, 14.721], [2.794, 3.553, 18.409], [9.63, 1.689, 16.479], [9.555, 4.68, 14.169], [6.463, 9.897, 12.669], [5.368, 8.191, 16.891], [9.728, 1.827, 19.836], [10.386, 9.372, 15.654], [10.498, 8.679, 11.343], [2.463, 6.924, 15.846], [2.406, 6.286, 17.548], [3.171, 9.816, 13.847], [0.967, 10.05, 18.726], [6.095, 1.729, 15.484], [8.783, 2.169, 14.95]]}, "structure_after_r2SCAN": {"cell_angstrom": [10.5, 10.5, 29.0], "elements": "Si Si Si O O Si O Si O O O O O Si O Si O Si O O O Si O O Si O O O O O Si Si Si O Si Si O Si O O O O Si O Si O O O O O Si Si O O O Si Si O O O Si O O Si O O O O O O O O O O Hf O Hf Hf Hf O O Hf O O O O O O Hf Hf O Hf Hf O O Hf Hf O O Hf Hf Hf O O O Hf O Hf O Hf Hf O O O O O Hf O O Hf O O O O O O O O O O Hf O O O O O Hf O O Hf O O O Hf Ce Al O O O O O O Al O Al O Al O O Al O O Al Ce O", "tags": "011111111000010101011101111100100011001111100111110000000001000010010111211122221121122112212122121221212111221211121122111121211211222121222221111111111111111111111", "positions_angstrom": [[6.223, 4.49, 6.639], [6.296, 4.364, 9.685], [8.374, 2.579, 10.827], [4.54, 3.27, 12.331], [7.903, 7.812, 16.556], [1.286, 5.608, 10.918], [0.716, 5.141, 9.494], [10.319, 5.84, 13.783], [7.898, 7.614, 10.986], [4.187, 0.811, 5.988], [7.568, 8.087, 6.09], [6.368, 3.982, 8.166], [7.666, 4.291, 5.891], [5.293, 6.785, 12.131], [9.73, 7.758, 7.571], [4.504, 1.628, 12.049], [4.166, 2.169, 8.182], [8.575, 3.126, 13.913], [9.373, 4.705, 7.825], [8.738, 2.648, 12.387], [3.047, 1.247, 12.604], [2.253, 10.344, 12.706], [4.89, 8.663, 6.443], [0.944, 0.156, 13.584], [6.574, 6.824, 16.54], [7.215, 5.656, 9.729], [5.312, 7.198, 10.604], [6.527, 9.81, 10.854], [3.679, 10.112, 8.282], [10.27, 10.38, 7.298], [7.324, 10.419, 9.586], [9.988, 9.17, 8.312], [6.169, 7.696, 6.899], [6.127, 0.39, 8.464], [6.798, 7.188, 9.927], [3.876, 4.478, 11.433], [9.416, 6.224, 5.541], [9.2, 7.764, 6.036], [9.584, 3.288, 10.06], [2.309, 4.366, 11.227], [5.651, 0.882, 12.932], [4.716, 3.012, 15.16], [1.292, 8.572, 10.482], [8.571, 9.499, 8.989], [10.389, 3.931, 8.838], [5.304, 8.203, 12.938], [8.216, 1.132, 10.188], [6.911, 3.255, 10.661], [1.945, 7.069, 10.617], [8.217, 9.405, 13.006], [9.216, 4.729, 6.195], [3.746, 9.859, 6.662], [6.428, 7.874, 8.522], [5.076, 3.48, 6.033], [2.205, 9.547, 6.121], [0.645, 10.102, 5.965], [0.906, 2.618, 6.296], [0.977, 9.071, 8.932], [0.717, 1.18, 5.493], [4.734, 4.578, 10.095], [3.995, 2.358, 6.562], [5.842, 6.102, 6.6], [2.51, 2.918, 6.17], [4.596, 0.791, 8.944], [4.506, 1.204, 10.502], [0.59, 2.769, 7.916], [10.373, 3.712, 5.619], [2.27, 9.63, 11.26], [10.183, 8.895, 5.27], [6.364, 5.701, 12.649], [7.01, 3.46, 14.289], [3.978, 5.8, 12.413], [9.518, 3.95, 21.73], [9.727, 0.273, 18.118], [8.511, 9.014, 14.96], [0.304, 5.697, 12.217], [0.77, -0.185, 22.023], [6.018, 7.723, 23.12], [2.514, 2.476, 23.122], [6.018, 9.197, 21.73], [6.59, 6.051, 15.171], [2.239, 1.386, 19.361], [6.018, 1.224, 21.537], [4.283, 5.281, 19.895], [8.07, -0.007, 16.342], [4.266, 1.18, 23.495], [0.768, 1.185, 23.495], [0.402, 2.429, 19.333], [7.791, 3.81, 18.198], [9.518, 2.478, 23.122], [2.52, 9.2, 21.736], [9.402, 6.474, 19.39], [6.015, 2.475, 23.121], [9.419, 5.151, 17.929], [0.768, 6.433, 23.495], [9.521, 7.728, 23.124], [5.422, 4.776, 14.2], [2.518, 1.227, 21.536], [4.464, 7.767, 19.198], [4.268, -0.187, 22.021], [4.266, 5.061, 22.015], [8.12, 9.347, 18.152], [6.021, 6.473, 21.533], [4.157, 0.42, 19.596], [7.764, 1.18, 23.493], [6.201, 1.148, 19.308], [6.101, -0.468, 18.176], [4.525, 8.53, 14.887], [7.769, 6.43, 23.488], [0.767, 5.066, 22.019], [5.94, 6.495, 19.493], [0.764, 3.627, 23.548], [7.911, 0.005, 19.897], [0.796, 5.606, 19.828], [9.931, 8.241, 18.573], [4.267, 3.621, 23.543], [2.622, 6.435, 19.286], [2.105, 8.305, 18.874], [9.524, 1.229, 21.538], [2.519, 7.725, 23.122], [2.091, -0.001, 17.795], [2.705, 8.354, 16.197], [6.508, 5.641, 17.689], [7.577, 7.696, 19.298], [7.766, 3.622, 23.544], [7.725, 5.168, 19.91], [9.52, 9.2, 21.735], [9.149, 2.781, 17.196], [1.011, 6.052, 14.864], [6.017, 3.947, 21.73], [3.934, 9.298, 17.915], [6.246, 2.426, 17.734], [4.27, 6.428, 23.488], [2.517, 6.477, 21.535], [9.529, 6.479, 21.536], [7.992, 2.426, 19.61], [7.767, 5.062, 22.017], [0.76, -0.016, 20.005], [2.515, 3.949, 21.733], [7.768, -0.189, 22.022], [4.27, 8.87, 23.547], [7.767, 8.872, 23.547], [0.77, 8.875, 23.552], [1.607, 10.306, 15.466], [0.796, 3.69, 17.498], [9.045, 8.093, 12.122], [0.774, 1.568, 16.137], [3.961, 6.395, 14.932], [9.358, 7.214, 13.726], [4.252, -0.124, 16.105], [6.361, 9.579, 14.625], [2.606, 2.918, 18.196], [9.499, 1.213, 16.375], [9.506, 4.466, 14.191], [6.456, 9.733, 12.627], [5.331, 7.865, 16.74], [9.486, 1.322, 19.668], [10.37, 9.421, 15.725], [10.45, 8.571, 11.327], [2.41, 6.578, 15.811], [2.256, 5.748, 17.398], [3.037, 9.473, 13.873], [0.734, 9.45, 18.556], [5.926, 1.421, 15.424], [8.823, 1.81, 14.812]]}, "run_times": ["melt and quench of 2 cells with the learned potential PET-MAD, 64 runs (165 atoms): 2,062 to 5,563 s each on 4 vCPUs (AMD EPYC, Intel Xeon).", "r²SCAN relaxation, 128 runs (165 atoms): 349 to 7,947 s each on 16 vCPUs (AMD EPYC, Intel Xeon).", "HSE06 single point, 4 runs (165 atoms): 695 to 924 s each on 16 vCPUs (AMD EPYC)."]}